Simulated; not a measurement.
{"material": "amorphous SiO₂/largely crystalline HfO₂ with an oxide layer of Dy, at 10.9×10¹⁴ cations/cm²", "family": "thinner and thicker dipole layers between amorphous silica and largely crystalline hafnia", "design": {"dopant": "Dy", "codopant": null, "share": 50, "cations": 12}, "added_cations_1e14_per_cm2": {"Dy": 10.88}, "method": "Learned potentials made this structure. NEP89 quenched the two films, and PET-MAD relaxed them, and then, with every mass set to 25 u, melted the middle of the stack at 5000 K, held it at 3200 K for 4.5 ps, cooled it to 1400 K in 9 ps and then to 100 K, and relaxed it. r²SCAN in our DFT code at 500 eV (PAW, Γ point, dipole correction) then relaxed it for up to 12 steps, towards 0.12 eV/Å. Atoms tagged 0 stayed where the potentials put them, and those tagged 2 moved as one body. The undoped stacks' and crystalline oxides' values were calculated beforehand in our DFT code, with the same PAW files. A threshold shift is the vacuum step of a blank, which is the same stack with a layer of HfO₂, less this stack's. The learned potential is poor for open 4f shells, so it melted Y in place of Dy, and only the DFT relaxation tells the two apart. There Dy is trivalent, with its 4f electrons held in the core, so their levels are left out of the gap. The blank's layer has as many cations as this one. What HSE06 adds to the blank is taken from a blank with eight. No cell was tested for whether bonds still join the silica to the hafnia.", "check_against_measurements": "At this dose the method failed its check. With La, Al and Y, mean shifts from the blank were 0.37 V off, where predicting no shift gives 0.29, though the three came out in the measured order. From the stack with no layer, which wasn't the check's zero, they were 0.20 V off. The measured values were interpolated or scaled from other doses, and the other elements and quantities are unchecked at this one. Measured with Dy alone, in other stacks: about −0.25 V from a 1 nm cap, of which an unknown share reached the interface (Van Elshocht et al., Journal of Vacuum Science and Technology B 27, 209, 2009).", "limits": "There is no silicon channel, gate metal or fixed charge, and the layer was put at the interface by hand. The potentials have no explicit long-range electrostatics. PET-MAD's energies favour large dipoles more than r²SCAN's do, so it probably exaggerates differences between layers. The slab's free faces can set its gap. The melt's height is fixed by an assumed volume for each oxide, which the added thickness mostly repeats.", "note": "This is one small glass. Its step scatters from glass to glass by 0.6 to 1.2 V, depending on the layer, so only the mean of many is a prediction. A state's shares are as our DFT code divides it among the atoms, and another division would give other shares.", "caution": "Some of these results are doubtful; see the notes after them.", "zero_of_the_shifts": "The blank only adds HfO₂ to HfO₂, which should shift nothing, yet its vacuum step lies 0.41 ± 0.05 V from that of the stack with no layer, for an unknown cause. So the zero of these shifts is unsure by about that much, and those from the blank were mostly more negative than the measured ones.", "threshold_shift_of_all_cells_V": {"mean": -0.648, "standard_error": 0.07, "cells": 127, "mean_from_the_stack_with_no_layer": -0.243}, "r2SCAN": {"vacuum_step_hafnia_less_silica_eV": -1.199, "slab_gap_eV": 4.273, "highest_filled_state_shares": {"Si": 0.01, "O": 0.94, "Hf": 0.01, "Dy": 0.04}, "lowest_empty_state_shares": {"Si": 0.03, "O": 0.55, "Hf": 0.07, "Dy": 0.36}, "threshold_shift_V": -0.916, "largest_force_left_eV_per_angstrom": 0.2, "dopants": {"Dy": {"effective_coordination_number": 5.25, "oxygen_bond_angstrom": 2.259, "share_of_its_oxygens_on_Si": 0.45, "share_of_its_oxygens_on_Hf": 0.45}}, "Si_O_Si_bridges": 40, "oxygens_on_one_Si": 16, "O_O_bonds": 0}, "structure_from_the_learned_potentials": {"cell_angstrom": [10.5, 10.5, 31.0], "elements": "Si O Si O Si O Si Si O O O Si O Si O O O Si O O O O Si O Si O O O O Si O O O O O O Si Si Si Si Si O O O O O Si O O O O O O O O O Si O O O Si Si O O O Si O Si O O Si Si O O Hf Hf O O Hf O Hf O O O O Hf Hf O Hf O Hf O O Hf O O O O O Hf O Hf O O O O Hf O O O O Hf O O Hf O O Hf Hf O O Hf O Hf Hf O Hf O O O Hf O O O Hf O O O O O O Hf Hf O Dy O O O O Dy O O Dy O Dy O O O Dy Dy O Dy O Dy O Dy O O O O Dy Dy O Dy", "tags": "010100001111110111111101100110010010111010000111100000100001010011010010121221122121122112221112211121211111221211112211122212121221221222121222111111111111111111111111111111", "positions_angstrom": [[3.743, 9.258, 7.518], [7.031, 4.732, 10.123], [0.996, 9.025, 6.677], [1.83, 0.143, 10.178], [5.669, 6.847, 7.684], [3.729, 0.395, 7.732], [1.188, 6.043, 6.357], [9.689, 3.949, 6.126], [8.532, 8.211, 15.913], [4.983, 4.746, 13.438], [4.212, 3.809, 15.62], [8.71, 1.249, 9.652], [2.607, 5.523, 11.068], [5.593, 4.067, 14.811], [6.398, 7.084, 9.109], [2.52, 6.614, 15.659], [5.286, 0.154, 9.94], [1.988, 7.836, 14.708], [0.166, 4.831, 10.255], [6.726, 9.555, 12.411], [7.648, 0.956, 16.271], [3.783, 1.715, 11.245], [3.985, 4.706, 6.479], [1.036, 4.457, 12.694], [2.197, 1.401, 11.215], [5.349, 4.508, 5.553], [6.988, 3.467, 7.387], [8.75, 2.69, 10.425], [8.149, 1.044, 13.489], [10.188, 5.199, 8.792], [9.614, 4.097, 7.753], [9.112, 9.108, 13.314], [8.946, 6.193, 9.076], [3.477, 3.138, 6.717], [7.878, 4.177, 12.484], [4.702, 2.614, 8.799], [7.791, 1.813, 14.897], [9.281, 7.945, 14.485], [5.032, 1.711, 10.211], [4.295, 1.884, 7.414], [7.462, 3.471, 11.064], [2.595, 9.152, 6.369], [4.532, 5.652, 7.729], [8.241, 4.316, 5.42], [0.747, 9.041, 8.287], [1.659, 2.851, 10.629], [2.766, 7.079, 11.61], [7.492, 7.076, 11.272], [2.375, 7.098, 13.23], [8.18, 1.117, 6.382], [0.695, 7.567, 6.01], [9.844, 1.242, 8.392], [0.072, 10.287, 6.188], [0.232, 5.026, 5.54], [1.687, 8.044, 10.808], [2.716, 5.594, 5.954], [6.854, 4.629, 6.235], [5.634, 1.477, 6.602], [7.288, 1.22, 8.793], [6.202, 2.477, 11.072], [9.772, 1.103, 6.74], [1.432, 4.371, 11.138], [5.046, 8.304, 7.182], [3.22, 8.6, 8.911], [8.951, 2.904, 15.206], [7.579, 6.231, 9.917], [6.85, 6.189, 6.745], [1.796, 9.127, 9.586], [0.929, 5.877, 7.968], [10.278, 2.436, 5.942], [8.173, 10.215, 12.525], [7.044, 1.832, 7.297], [6.835, 1.181, 21.642], [2.98, 3.062, 23.567], [5.338, 1.217, 20.155], [1.732, 6.554, 25.153], [5.835, 4.808, 25.577], [1.525, 1.355, 21.698], [2.604, 10.15, 21.465], [0.585, 4.804, 25.58], [1.732, 3.056, 25.153], [1.288, 6.397, 19.869], [8.23, 3.055, 23.567], [9.324, 1.262, 21.833], [1.106, 3.052, 19.863], [9.644, 8.304, 24.049], [6.982, 3.056, 25.154], [6.398, 9.942, 19.821], [2.664, 3.055, 21.455], [0.587, 8.304, 25.573], [4.394, 8.308, 24.049], [5.509, 10.058, 23.764], [6.843, 4.906, 21.569], [5.402, 4.814, 20.117], [9.645, 1.514, 18.246], [0.587, 1.306, 25.576], [8.229, 6.559, 23.566], [9.099, 3.206, 20.022], [1.533, 4.772, 21.74], [5.167, 8.292, 19.945], [3.028, 4.81, 25.525], [7.952, 6.638, 21.402], [0.258, 6.552, 23.764], [4.111, 4.804, 21.913], [3.955, 3.143, 19.891], [1.58, 8.326, 21.48], [7.894, 9.919, 21.379], [9.363, 8.291, 21.872], [0.26, 3.056, 23.763], [2.978, 10.055, 23.565], [8.85, 4.43, 17.514], [9.644, 4.804, 24.05], [1.228, 10.256, 19.786], [9.287, 6.56, 19.845], [10.456, 1.359, 20.157], [9.18, 9.801, 19.737], [8.279, 1.31, 25.525], [1.731, 10.054, 25.15], [0.146, 8.276, 20.02], [4.075, 1.334, 21.892], [6.597, 5.268, 15.33], [9.645, 1.307, 24.049], [5.836, 1.306, 25.578], [6.98, 6.557, 25.152], [7.854, 3.021, 21.548], [3.029, 8.306, 25.524], [2.708, 6.495, 21.464], [3.028, 1.308, 25.518], [6.777, 8.241, 21.618], [8.276, 4.807, 25.522], [4.394, 4.808, 24.05], [9.359, 4.869, 21.955], [8.28, 8.307, 25.525], [8.228, 10.058, 23.568], [0.023, 4.793, 20.335], [5.508, 3.057, 23.765], [2.979, 6.557, 23.566], [5.837, 8.309, 25.576], [2.028, 4.436, 17.648], [0.256, 10.055, 23.763], [4.09, 8.261, 21.729], [4.396, 1.306, 24.048], [6.982, 10.057, 25.154], [5.508, 6.558, 23.762], [2.581, 9.903, 17.932], [2.428, 1.436, 16.981], [1.648, 1.11, 12.676], [8.687, 0.15, 10.919], [4.053, 8.258, 18.194], [2.699, 4.824, 14.309], [5.867, 4.513, 18.067], [0.052, 0.432, 15.872], [7.545, 2.648, 18.045], [5.461, 1.597, 18.174], [0.36, 3.048, 17.021], [6.512, 6.668, 19.578], [2.536, 9.284, 15.138], [0.375, 7.804, 14.738], [5.781, 8.788, 10.706], [9.707, 4.341, 13.845], [0.963, 8.328, 18.088], [3.828, 3.008, 17.628], [6.382, 2.653, 14.707], [2.486, 6.55, 17.955], [8.804, 6.45, 13.951], [6.764, 6.088, 13.085], [1.122, 3.467, 15.035], [4.307, 7.502, 11.556], [3.917, 6.283, 19.838], [3.823, 10.246, 19.857], [9.179, 10.086, 17.115], [7.395, 5.928, 17.38], [6.505, 2.984, 20.038], [1.73, 0.884, 14.81]]}, "structure_after_r2SCAN": {"cell_angstrom": [10.5, 10.5, 31.0], "elements": "Si O Si O Si O Si Si O O O Si O Si O O O Si O O O O Si O Si O O O O Si O O O O O O Si Si Si Si Si O O O O O Si O O O O O O O O O Si O O O Si Si O O O Si O Si O O Si Si O O Hf Hf O O Hf O Hf O O O O Hf Hf O Hf O Hf O O Hf O O O O O Hf O Hf O O O O Hf O O O O Hf O O Hf O O Hf Hf O O Hf O Hf Hf O Hf O O O Hf O O O Hf O O O O O O Hf Hf O Dy O O O O Dy O O Dy O Dy O O O Dy Dy O Dy O Dy O Dy O O O O Dy Dy O Dy", "tags": "010100001111110111111101100110010010111010000111100000100001010011010010121221122121122112221112211121211111221211112211122212121221221222121222111111111111111111111111111111", "positions_angstrom": [[3.743, 9.258, 7.518], [7.051, 4.67, 9.998], [0.996, 9.025, 6.677], [1.867, 0.213, 9.979], [5.669, 6.847, 7.684], [3.729, 0.395, 7.732], [1.188, 6.043, 6.357], [9.689, 3.949, 6.126], [8.36, 7.884, 15.404], [5.159, 4.718, 13.235], [4.337, 3.436, 15.233], [8.718, 1.196, 9.617], [2.602, 5.62, 10.772], [5.715, 3.838, 14.48], [6.398, 7.084, 9.109], [2.558, 6.5, 15.41], [5.269, 0.138, 9.908], [2.01, 7.706, 14.477], [0.132, 4.8, 10.268], [6.815, 9.538, 12.366], [7.553, 0.625, 15.866], [3.746, 1.672, 11.239], [3.985, 4.706, 6.479], [1.259, 4.37, 12.572], [2.155, 1.463, 11.01], [5.349, 4.508, 5.553], [6.988, 3.467, 7.387], [8.74, 2.596, 10.459], [8.475, 0.919, 13.26], [10.188, 5.199, 8.792], [9.614, 4.097, 7.753], [9.238, 8.844, 12.993], [8.946, 6.193, 9.076], [3.477, 3.138, 6.717], [7.858, 4.111, 12.379], [4.702, 2.614, 8.799], [7.842, 1.6, 14.618], [9.387, 7.661, 14.153], [5.0, 1.684, 10.199], [4.295, 1.884, 7.414], [7.42, 3.427, 10.979], [2.595, 9.152, 6.369], [4.532, 5.652, 7.729], [8.241, 4.316, 5.42], [0.747, 9.041, 8.287], [1.793, 2.934, 10.358], [2.742, 7.112, 11.451], [7.474, 6.996, 11.27], [2.308, 7.041, 13.02], [8.18, 1.117, 6.382], [0.695, 7.567, 6.01], [9.844, 1.242, 8.392], [0.072, 10.287, 6.188], [0.232, 5.026, 5.54], [1.623, 8.126, 10.771], [2.716, 5.594, 5.954], [6.854, 4.629, 6.235], [5.634, 1.477, 6.602], [7.288, 1.22, 8.793], [6.165, 2.445, 11.043], [9.772, 1.103, 6.74], [1.537, 4.408, 10.988], [5.046, 8.304, 7.182], [3.22, 8.6, 8.911], [8.893, 2.744, 15.135], [7.567, 6.19, 9.898], [6.85, 6.189, 6.745], [1.798, 9.163, 9.544], [0.929, 5.877, 7.968], [10.278, 2.436, 5.942], [8.318, 10.054, 12.344], [7.044, 1.832, 7.297], [6.41, 0.732, 21.18], [2.541, 2.648, 23.049], [4.958, 0.771, 19.688], [1.292, 6.14, 24.636], [5.395, 4.394, 25.059], [1.114, 1.007, 21.147], [2.193, 9.758, 20.942], [0.146, 4.391, 25.062], [1.293, 2.642, 24.635], [0.76, 5.991, 19.339], [7.79, 2.642, 23.05], [8.902, 0.807, 21.371], [0.677, 2.68, 19.179], [9.204, 7.89, 23.531], [6.542, 2.643, 24.636], [5.977, 9.494, 19.363], [2.256, 2.69, 20.905], [0.148, 7.891, 25.056], [3.955, 7.894, 23.531], [5.07, 9.644, 23.246], [6.396, 4.525, 21.122], [5.021, 4.426, 19.657], [9.378, 1.119, 17.779], [0.148, 0.893, 25.058], [7.789, 6.145, 23.049], [8.603, 2.634, 19.572], [1.084, 4.332, 21.128], [4.716, 7.898, 19.485], [2.589, 4.396, 25.008], [7.505, 6.254, 20.926], [-0.182, 6.139, 23.246], [3.675, 4.377, 21.409], [3.542, 2.787, 19.328], [1.162, 7.902, 20.96], [7.483, 9.503, 20.893], [8.947, 7.873, 21.354], [-0.18, 2.643, 23.245], [2.539, 9.642, 23.048], [9.146, 4.198, 17.594], [9.205, 4.39, 23.532], [0.802, 9.83, 19.323], [8.719, 6.262, 19.239], [10.055, 0.952, 19.701], [8.759, 9.437, 19.227], [7.84, 0.896, 25.007], [1.291, 9.641, 24.633], [-0.282, 7.898, 19.521], [3.656, 0.938, 21.382], [6.754, 4.919, 15.192], [9.205, 0.893, 23.532], [5.397, 0.892, 25.061], [6.541, 6.143, 24.634], [7.384, 2.598, 21.095], [2.59, 7.893, 25.006], [2.203, 6.043, 20.964], [2.589, 0.894, 25.001], [6.35, 7.847, 21.201], [7.836, 4.394, 25.004], [3.955, 4.394, 23.532], [8.912, 4.476, 21.351], [7.84, 7.893, 25.008], [7.789, 9.644, 23.05], [-0.538, 4.364, 19.613], [5.069, 2.643, 23.247], [2.54, 6.143, 23.049], [5.398, 7.895, 25.058], [2.096, 4.166, 16.751], [-0.184, 9.642, 23.246], [3.646, 7.899, 21.231], [3.957, 0.893, 23.53], [6.543, 9.643, 24.637], [5.068, 6.145, 23.244], [2.154, 9.558, 17.384], [2.264, 1.158, 16.628], [1.379, 1.168, 12.354], [8.758, -0.01, 10.752], [3.58, 7.895, 17.796], [2.588, 4.498, 14.466], [5.952, 4.097, 17.722], [0.038, 0.113, 15.624], [7.31, 2.226, 17.668], [5.326, 1.177, 17.72], [0.243, 2.585, 16.705], [6.055, 6.299, 19.156], [2.537, 9.155, 14.94], [0.406, 7.734, 14.653], [5.811, 8.778, 10.686], [9.796, 3.924, 13.461], [0.474, 7.997, 17.583], [3.74, 2.59, 17.137], [6.465, 2.409, 14.263], [2.108, 6.223, 17.56], [9.129, 6.113, 13.647], [6.915, 6.037, 13.145], [1.018, 2.925, 14.654], [4.251, 7.612, 11.438], [3.459, 5.851, 19.363], [3.39, 9.918, 19.327], [9.048, 9.678, 16.707], [7.461, 5.59, 17.278], [6.001, 2.576, 19.675], [1.619, 0.695, 14.433]]}, "notes_on_the_results": {"known_limit": "Where our DFT code holds a lanthanide's 4f shell in the core, it uses pslibrary's PAW files with an added f projector. That projector was set by agreement with VASP, so a repeat in VASP isn't wholly independent. "}, "run_times": ["melt and quench of 2 cells with the learned potential PET-MAD, 64 runs (174 atoms): 2,479 to 5,408 s each on 4 vCPUs (AMD EPYC, Intel Xeon).", "r²SCAN relaxation in our DFT code, 127 runs (174 atoms): 151 to 1,354 s each on 16 vCPUs (AMD EPYC, Intel Xeon).", "HSE06 single point in our DFT code, 4 runs (174 atoms): 646 to 1,273 s each on 16 vCPUs (AMD EPYC, Intel Xeon)."]}